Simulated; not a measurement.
{"series": "Ions by the loss of NtBu from M(NtBu)(OH), in the gas", "what_changes": "the central atom, M", "about": "These values are gathered from the members' own records, and the series may have further members that aren't given here. A pair of members is compared in the methods that have both. The methods disagree on it if two put it in opposite orders, each by more than any stated margin, and it's otherwise too close to tell if one is within that margin. Signs are counted likewise. A percentage is null where the mean size is within the margin. Agreement between methods doesn't show that they're right.", "quantities": [{"quantity": "the threshold at 0 K of dissociative attachment, with the electron on what is lost, in eV", "methods_and_checks": ["A threshold is the least energy that an electron has to bring for the parts at rest, with no barrier or resonance calculated, and a negative one means that the step gives out energy. Single points in PySCF, in a triple-zeta basis with diffuse functions (quadruple zeta for CCSD(T)), on ωB97X-D3(BJ) structures, with a shared spin–orbit shift and, unless the value is vertical, zero-point energy. A member may never have been made. Each ion has the lowest form that any start reached. Other isomers weren't searched for, and may lie lower. Thresholds of attachment aren't checked against measurements."], "members": [{"member": "e⁻ + Nb(NtBu)(OH) → Nb(OH) + NtBu⁻", "note": "ωB97M-V is 0.38 eV from CCSD(T) for this value, so the main value is unsure. The singlet of Nb(NtBu)(OH) lies too close to its triplet to be sure of its spin.", "ωB97M-V": 4.94, "PBE0-D3(BJ)": 4.94, "r²SCAN-D4": 4.89, "B2GP-PLYP-D3(BJ)": 5.47, "CCSD(T)": 5.32}, {"member": "e⁻ + Ta(NtBu)(OH) → Ta(OH) + NtBu⁻", "note": "In ωB97M-V, Ta(NtBu)(OH) is a mixture of spins (⟨S²⟩ is 0.19, against 0.00 for a pure singlet), and no energy is corrected for that. In the reference determinant of CCSD(T), Ta(OH) is a mixture of spins (⟨S²⟩ is 2.20, against 2.00 for a pure triplet), which makes CCSD(T) and B2GP-PLYP-D3(BJ) less sure.", "ωB97M-V": 5.68, "PBE0-D3(BJ)": 5.88, "r²SCAN-D4": 5.94, "B2GP-PLYP-D3(BJ)": 6.18, "CCSD(T)": 5.92}, {"member": "e⁻ + Mo(NtBu)(OH) → Mo(OH) + NtBu⁻", "note": "ωB97M-V is 0.41 eV from CCSD(T) for this value, so the main value is unsure.", "ωB97M-V": 4.46, "PBE0-D3(BJ)": 4.5, "r²SCAN-D4": 4.44, "B2GP-PLYP-D3(BJ)": 4.96, "CCSD(T)": 4.87}], "agreement": {"margin": 0.05, "all methods": {"on_each_member's_sign": {"agree": 3, "disagree": 0}, "on_each_pair's_order": {"agree": 3, "disagree": 0}}, "PBE0-D3(BJ) against ωB97M-V": {"on_each_member's_sign": {"agree": 3, "disagree": 0}, "on_each_pair's_order": {"agree": 3, "disagree": 0}, "mean_difference": 0.08, "mean_absolute_difference_as_percent_of_the_mean_size": 1.6, "mean_absolute_difference_in_changes_between_members_as_percent_of_their_mean_size": 16.4}, "r²SCAN-D4 against ωB97M-V": {"on_each_member's_sign": {"agree": 3, "disagree": 0}, "on_each_pair's_order": {"agree": 3, "disagree": 0}, "mean_difference": 0.0633, "mean_absolute_difference_as_percent_of_the_mean_size": 2.2, "mean_absolute_difference_in_changes_between_members_as_percent_of_their_mean_size": 25.4}, "B2GP-PLYP-D3(BJ) against ωB97M-V": {"on_each_member's_sign": {"agree": 3, "disagree": 0}, "on_each_pair's_order": {"agree": 3, "disagree": 0}, "mean_difference": 0.51, "mean_absolute_difference_as_percent_of_the_mean_size": 10.1, "mean_absolute_difference_in_changes_between_members_as_percent_of_their_mean_size": 2.5}, "CCSD(T) against ωB97M-V": {"on_each_member's_sign": {"agree": 3, "disagree": 0}, "on_each_pair's_order": {"agree": 3, "disagree": 0}, "mean_difference": 0.343, "mean_absolute_difference_as_percent_of_the_mean_size": 6.8, "mean_absolute_difference_in_changes_between_members_as_percent_of_their_mean_size": 13.9}}}, {"quantity": "the threshold at 0 K of dissociative ionisation, in eV", "methods_and_checks": ["A threshold is the least energy that an electron has to bring for the parts at rest, with no barrier or resonance calculated, and a negative one means that the step gives out energy. Single points in PySCF, in a triple-zeta basis with diffuse functions (quadruple zeta for CCSD(T)), on ωB97X-D3(BJ) structures, with a shared spin–orbit shift and, unless the value is vertical, zero-point energy. A member may never have been made. Each ion has the lowest form that any start reached. Other isomers weren't searched for, and may lie lower. The check that follows covers only the members that are marked as within it. On 16 measured thresholds of dissociative ionisation (of halomethanes, three hydrides and three carbonyls), ωB97M-V is off by a mean of 0.25 eV (2.1%), which passes the limit of 3% that was set beforehand, as do its trends."], "members": [{"member": "e⁻ + Nb(NtBu)(OH) → Nb(OH)⁺ + NtBu + 2 e⁻", "note": "ωB97M-V is 0.43 eV from CCSD(T) for this value, so the main value is unsure. The singlet of Nb(NtBu)(OH) lies too close to its triplet to be sure of its spin.", "ωB97M-V": 11.69, "PBE0-D3(BJ)": 11.75, "r²SCAN-D4": 11.83, "B2GP-PLYP-D3(BJ)": 12.14, "CCSD(T)": 12.12}, {"member": "e⁻ + Ta(NtBu)(OH) → Ta(OH)⁺ + NtBu + 2 e⁻", "note": "CCSD(T) is unsure, since its triples move it by 0.63 eV for this value. In ωB97M-V, Ta(NtBu)(OH) is a mixture of spins (⟨S²⟩ is 0.19, against 0.00 for a pure singlet), and no energy is corrected for that. Its own record has more doubts.", "ωB97M-V": 12.91, "PBE0-D3(BJ)": 12.74, "r²SCAN-D4": 12.77, "B2GP-PLYP-D3(BJ)": 13.2, "CCSD(T)": 13.2}, {"member": "e⁻ + Mo(NtBu)(OH) → Mo(OH)⁺ + NtBu + 2 e⁻", "note": "ωB97M-V is 0.64 eV from CCSD(T) for this value, so the main value is unsure. CCSD(T) is unsure, since its triples move it by 0.66 eV for this value.", "ωB97M-V": 12.13, "PBE0-D3(BJ)": 12.28, "r²SCAN-D4": 12.49, "B2GP-PLYP-D3(BJ)": 12.66, "CCSD(T)": 12.78}], "agreement": {"margin": 0.05, "all methods": {"on_each_member's_sign": {"agree": 3, "disagree": 0}, "on_each_pair's_order": {"agree": 3, "disagree": 0}}, "PBE0-D3(BJ) against ωB97M-V": {"on_each_member's_sign": {"agree": 3, "disagree": 0}, "on_each_pair's_order": {"agree": 3, "disagree": 0}, "mean_difference": 0.0133, "mean_absolute_difference_as_percent_of_the_mean_size": 1.0, "mean_absolute_difference_in_changes_between_members_as_percent_of_their_mean_size": 26.2}, "r²SCAN-D4 against ωB97M-V": {"on_each_member's_sign": {"agree": 3, "disagree": 0}, "on_each_pair's_order": {"agree": 3, "disagree": 0}, "mean_difference": 0.12, "mean_absolute_difference_as_percent_of_the_mean_size": 1.7, "mean_absolute_difference_in_changes_between_members_as_percent_of_their_mean_size": 41.0}, "B2GP-PLYP-D3(BJ) against ωB97M-V": {"on_each_member's_sign": {"agree": 3, "disagree": 0}, "on_each_pair's_order": {"agree": 3, "disagree": 0}, "mean_difference": 0.423, "mean_absolute_difference_as_percent_of_the_mean_size": 3.5, "mean_absolute_difference_in_changes_between_members_as_percent_of_their_mean_size": 19.7}, "CCSD(T) against ωB97M-V": {"on_each_member's_sign": {"agree": 3, "disagree": 0}, "on_each_pair's_order": {"agree": 3, "disagree": 0}, "mean_difference": 0.457, "mean_absolute_difference_as_percent_of_the_mean_size": 3.7, "mean_absolute_difference_in_changes_between_members_as_percent_of_their_mean_size": 29.5}}}, {"quantity": "the threshold at 0 K of dissociative attachment, with the electron on what remains, in eV", "methods_and_checks": ["A threshold is the least energy that an electron has to bring for the parts at rest, with no barrier or resonance calculated, and a negative one means that the step gives out energy. Single points in PySCF, in a triple-zeta basis with diffuse functions (quadruple zeta for CCSD(T)), on ωB97X-D3(BJ) structures, with a shared spin–orbit shift and, unless the value is vertical, zero-point energy. A member may never have been made. Each ion has the lowest form that any start reached. Other isomers weren't searched for, and may lie lower. Thresholds of attachment aren't checked against measurements."], "members": [{"member": "e⁻ + Nb(NtBu)(OH) → Nb(OH)⁻ + NtBu", "note": "The singlet of Nb(NtBu)(OH) lies too close to its triplet to be sure of its spin.", "ωB97M-V": 4.48, "PBE0-D3(BJ)": 4.6, "r²SCAN-D4": 4.66, "B2GP-PLYP-D3(BJ)": 5.04, "CCSD(T)": 4.77}, {"member": "e⁻ + Ta(NtBu)(OH) → Ta(OH)⁻ + NtBu", "note": "In ωB97M-V, Ta(NtBu)(OH) is a mixture of spins (⟨S²⟩ is 0.19, against 0.00 for a pure singlet), and no energy is corrected for that.", "ωB97M-V": 5.52, "PBE0-D3(BJ)": 5.49, "r²SCAN-D4": 5.53, "B2GP-PLYP-D3(BJ)": 5.98, "CCSD(T)": 5.76}, {"member": "e⁻ + Mo(NtBu)(OH) → Mo(OH)⁻ + NtBu", "note": "ωB97M-V is 0.39 eV from CCSD(T) for this value, so the main value is unsure.", "ωB97M-V": 4.0, "PBE0-D3(BJ)": 4.2, "r²SCAN-D4": 4.24, "B2GP-PLYP-D3(BJ)": 4.56, "CCSD(T)": 4.39}], "agreement": {"margin": 0.05, "all methods": {"on_each_member's_sign": {"agree": 3, "disagree": 0}, "on_each_pair's_order": {"agree": 3, "disagree": 0}}, "PBE0-D3(BJ) against ωB97M-V": {"on_each_member's_sign": {"agree": 3, "disagree": 0}, "on_each_pair's_order": {"agree": 3, "disagree": 0}, "mean_difference": 0.0967, "mean_absolute_difference_as_percent_of_the_mean_size": 2.5, "mean_absolute_difference_in_changes_between_members_as_percent_of_their_mean_size": 15.1}, "r²SCAN-D4 against ωB97M-V": {"on_each_member's_sign": {"agree": 3, "disagree": 0}, "on_each_pair's_order": {"agree": 3, "disagree": 0}, "mean_difference": 0.143, "mean_absolute_difference_as_percent_of_the_mean_size": 3.1, "mean_absolute_difference_in_changes_between_members_as_percent_of_their_mean_size": 15.1}, "B2GP-PLYP-D3(BJ) against ωB97M-V": {"on_each_member's_sign": {"agree": 3, "disagree": 0}, "on_each_pair's_order": {"agree": 3, "disagree": 0}, "mean_difference": 0.527, "mean_absolute_difference_as_percent_of_the_mean_size": 11.3, "mean_absolute_difference_in_changes_between_members_as_percent_of_their_mean_size": 6.6}, "CCSD(T) against ωB97M-V": {"on_each_member's_sign": {"agree": 3, "disagree": 0}, "on_each_pair's_order": {"agree": 3, "disagree": 0}, "mean_difference": 0.307, "mean_absolute_difference_as_percent_of_the_mean_size": 6.6, "mean_absolute_difference_in_changes_between_members_as_percent_of_their_mean_size": 9.9}}}]}